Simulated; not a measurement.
{"formula": "MnP4", "space_group": "C2/c", "property": "elastic stiffness", "method": {"name": "r²SCAN, from the stresses under strains of about 1% with the atoms relaxed, at 0 K", "program": "dft", "known_error": "In our tests of r²SCAN on semiconductors and insulators without moments, the bulk modulus was typically 6% from the measured one (167 crystals), and the shear modulus 4%, mostly too high (57)."}, "notes": ["The constants are the independent ones, in Voigt's notation, with x along a and y in the plane of a and b.", "The first three moduli are a polycrystal's, as Hill's means of Reuss's and Voigt's bounds, and they give the sound speeds and the Debye temperature. The hydrostatic bulk modulus is a single crystal's, in the limit of zero pressure. The minimum conductivity is Cahill's estimate of what vibrations alone would carry in the same solid fully disordered, at high temperature, and isn't the crystal's.", "An elastically stable crystal can still have unstable vibrations.", "The remaining notes are on the crystal's structure and ground state.", "The measured crystal that matches it was made under high pressure, and may be only metastable at normal pressure."], "values": {"bulk_modulus_GPa": 143, "shear_modulus_GPa": 126, "young_modulus_GPa": 293, "poisson_ratio": 0.16, "elastically_stable": true, "elastic_constants_GPa": {"C11": 309, "C12": 87.2, "C13": 43.5, "C22": 341, "C23": 33.9, "C33": 316, "C44": 110, "C55": 100, "C66": 169, "C15": 13.1, "C25": 1.4, "C35": 17.4, "C46": 11.7}, "density_g_per_cm3": 4.11, "hydrostatic_bulk_modulus_GPa": 142, "bulk_modulus_bounds_GPa": [142, 144], "shear_modulus_bounds_GPa": [123, 129], "universal_anisotropy_index": 0.26, "bulk_over_shear_modulus": 1.13, "young_moduli_along_x_y_z_GPa": [282, 315, 306], "linear_compressibilities_along_x_y_z_per_TPa": [2.31, 2.08, 2.67], "longitudinal_sound_speed_km_per_s": 8.7, "transverse_sound_speed_km_per_s": 5.54, "mean_sound_speed_km_per_s": 6.09, "debye_temperature_K": 745, "minimum_lattice_thermal_conductivity_W_per_m_K": 1.9}, "measured": ["Measured: density 4.082 g/cm³ (monoclinic 8-layer (8L), 298 K, X-ray density).", "Measured: density 4.09 g/cm³ (monoclinic, eight-layer stacking variant, directly measured density)."], "structure": {"cell": {"a": 10.475, "b": 5.084, "c": 21.758, "beta": 94.84}, "sites": [["Mn", "8f", 0.0745, 0.1178, 0.4298], ["Mn", "8f", 0.184, 0.3018, 0.3185], ["P", "8f", 0.0266, 0.0195, 0.33], ["P", "8f", 0.0323, 0.3934, 0.8001], ["P", "8f", 0.076, 0.1714, 0.5367], ["P", "8f", 0.0791, 0.42, 0.0745], ["P", "8f", 0.1605, 0.4893, 0.6692], ["P", "8f", 0.1714, 0.1237, 0.2154], ["P", "8f", 0.2244, 0.1902, 0.9508], ["P", "8f", 0.2295, 0.4079, 0.4165]], "relaxed_in": "r²SCAN", "starting_structure": "a measured one from the Crystallography Open Database"}, "ground_state": {"method": "r²SCAN", "program": "dft", "energy_above_hull_meV_per_atom": 0, "magnetic_order": "none"}, "notes_on_the_results": {"notes": ["The remaining notes are on the crystal's structure and ground state.", "At its size, the gap in r²SCAN is typically 20 to 40% too narrow, by our tests, and can be under half the real one."]}, "run_times": {"this_property": ["r²SCAN relaxation in a fixed cell for the elastic constants, 9 runs (40 atoms, 96 k-points): from 42 s (1 step) to 1.9 min (5 steps) on 16 vCPUs (AMD EPYC), summing to 11 min."]}}